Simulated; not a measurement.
{"formula": "FrAlPo2", "space_group": "C2/c", "property": "effective masses", "method": {"name": "r²SCAN+rVV10 without spin–orbit coupling or phonons, as the bare bands' conductivity masses, averaged over each edge's carriers at 300 K", "program": "The DFT code and BoltzTraP2 26.3.1", "known_error": "Without spin–orbit coupling, masses in compounds of Tl, Pb, Bi, Po or At can be far off, and in our tests on two lead chalcogenides were about four times the measured ones or more."}, "notes": ["A carrier's mass is the harmonic mean over directions.", "The distance to the next band is the least at one k-point, among the states within 0.1 eV of the edge.", "Spin–orbit coupling on its heavy atoms can change the masses markedly.", "Coordinates of k are in the reciprocal axes of the conventional cell.", "The remaining notes are on the crystal's structure and ground state.", "Nearly all the compounds of Fr and Po from which the hull is built are copies of like elements' compounds, so a missing competing phase is likelier than usual.", "Without spin–orbit coupling, the gap in r²SCAN+rVV10 of a compound of Pb, Bi or Po can be far wider than the real one, as it is in PbTe and Bi₂Te₃.", "With spin–orbit coupling a gap in r²SCAN+rVV10 is usually too narrow, so it needn't be nearer the real one than the gap without."], "caution": "Some of these results are doubtful; see the notes after them.", "values": {"electron_mass_mₑ": 0.44, "electron_masses_by_direction_mₑ": {"normal to the ab plane": 0.31, "along a": 0.42, "along b": 0.86}, "electron_density_of_states_mass_mₑ": 0.58, "effective_density_of_conduction_states_at_300_K_per_cm3": 1.1e+19, "conduction_bottom_at": "Γ", "distance_to_the_next_conduction_band_eV": 0.47, "hole_mass_mₑ": 0.84, "hole_masses_by_direction_mₑ": {"at 3° from a": 0.55, "at 3° from the normal to the ab plane": 0.84, "along b": 1.8}, "hole_density_of_states_mass_mₑ": 1.3, "effective_density_of_valence_states_at_300_K_per_cm3": 3.7e+19, "valence_top_at": "near k = (0, 0.4, 0)", "distance_to_the_next_valence_band_eV": 0.16}, "structure": {"cell": {"a": 8.218, "b": 13.671, "c": 6.777, "beta": 114.78}, "sites": [["Fr", "4e", 0, 0.132, 0.25], ["Al", "4e", 0, 0.5015, 0.25], ["Po", "8f", 0.1915, 0.3839, 0.1004]], "relaxed_in": "r²SCAN+rVV10", "starting_structure": "a guess, made by putting other elements into another crystal's structure, with its cell estimated from like compounds, by learned potentials and a fit to DFT's volumes"}, "ground_state": {"method": "r²SCAN+rVV10", "program": "dft", "energy_above_hull_meV_per_atom": 0, "magnetic_order": "none"}, "notes_on_the_results": {"notes": ["With spin–orbit coupling the conduction bottom is at a point near k = (0.34, 0.07, 0.34), so the electrons' masses may differ from these.", "With spin–orbit coupling the valence top is at Γ, so the holes' masses may differ from these."]}, "run_times": {"this_property": ["r²SCAN+rVV10 single point with band energies, 6 runs (8 atoms, 36 k-points): from 21 s (bands at 48 k-points) to 67 s (bands at 320 k-points) on 16 vCPUs (Intel Xeon), summing to 4.5 min.", "r²SCAN+rVV10 single point with band energies (8 atoms, 36 k-points, bands at 1 k-point): 34 s on 4 vCPUs (Intel Xeon).", "BoltzTraP2, band interpolation and Boltzmann transport (8 atoms, 5 bands, 707 irreducible k-points): 26 s on 4 vCPUs (AMD EPYC).", "Together these used 75 vCPU-minutes."]}}